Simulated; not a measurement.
{"formula": "Hf2Mn", "space_group": "Cmcm", "property": "Bader charges", "method": {"name": "r²SCAN, with Bader's analysis of the density", "program": "our DFT code", "known_error": "In our tests on over 100 crystals, our DFT code's and VASP's mean charges of an element differed by 0.01 e in the median, and by about 0.3 e at most, in perchlorates, where our DFT code's match a calculation with all the electrons."}, "notes": ["Sites are numbered by element in the order of the structure's list, and are given only where an element's atoms differ by 0.05 e or more.", "A Bader charge is not an oxidation state: in a salt it's usually smaller, and in an alloy it also counts how the atoms share the space.", "Our own script averages the atoms' charges, and gives any maximum of the density on a bond between two like atoms of a non-metal or metalloid to those atoms.", "Electrons between the atoms, as in an electride, count as an atom's unless the density has a maximum there.", "The values leave out spin–orbit coupling.", "The remaining notes are on the crystal's structure and ground state.", "r²SCAN can give a metal moments that are too large, or that the real one lacks, and can choose the wrong order.", "r²SCAN's large moments on Mn made several metals' volumes over 5% too large in our tests."], "caution": "The crystal's structure or ground state is in some doubt; see the notes after the results.", "values": {"mean_charges_e": {"Hf": 0.34, "Mn": -0.69}, "charges_of_unlike_sites_e": {"Hf1": 0.69, "Hf2": 0.0}, "mean_basin_volumes_Å3": {"Hf": 20.1, "Mn": 19.0}}, "structure": {"cell": {"a": 3.12, "b": 15.783, "c": 4.805}, "sites": [["Hf", "4c", 0, 0.0983, 0.25], ["Hf", "4c", 0, 0.7799, 0.25], ["Mn", "4c", 0, 0.4463, 0.25]], "relaxed_in": "r²SCAN", "starting_structure": "a guess, made by putting other elements into a known structure and scaling its cell"}, "ground_state": {"method": "r²SCAN", "program": "our DFT code", "energy_above_hull_meV_per_atom": 92, "magnetic_order": "ferromagnetic", "kind_of_order_is_decided_in_this_method": false}, "notes_on_the_results": {"notes": ["The remaining notes are on the crystal's structure and ground state.", "The crystal's relaxation moved far from the starting structure.", "Another structure of this formula, one from the Materials Project in space group Fd-3m, lies 55 meV per atom below the crystal.", "The magnetic order is undecided, since the lowest states are too close to rank with confidence."]}, "run_times": {"this_property": ["Our DFT code, r²SCAN single point with Bader charges (6 atoms, 800 k-points, spin-polarised): 65 s on 16 vCPUs (Intel Xeon)."]}}